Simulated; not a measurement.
{"formula": "Ni2GaSi3", "space_group": "C222_1", "property": "orbital make-up of the electronic states", "method": {"name": "r²SCAN, with Löwdin's projections of the states", "program": "our DFT code", "known_error": "In our tests on 61 crystals, our DFT code and VASP agreed within 0.05 eV on a centre and 1 point on a share nine times in ten, but another choice of orbitals often changes a share by 10 to 60% of itself, and typically moves a centre by 0.1 eV, or by 0.3 for an early metal's d and 0.7 for a metal's p."}, "notes": ["Our DFT code projects the states on free atoms' orbitals, made orthogonal by Löwdin's method, and our own script averages over energy, so counts and shares are approximate.", "A shell's centre is the mean energy of the middle 80% of its filled states, over all its element's atoms, and its marks are the means around their 10% and 90% points. Its count includes its share of the bonds, so a formally empty shell has one too.", "Energies are from the Fermi level, and states are counted down to −12 eV, or −17 for Ga 4s, Ga 4p and Si 3p. A shell may have gaps between its marks, so its centre is a mean and needn't be a level. Weight in a distant band can pull a mark far out, and the centre too.", "Densities of states are of both spins, and are converged to about 5%, except beside narrow peaks and in dips. Those at the Fermi level are averaged over about 0.1 eV, so beside a steep edge they take in its tail.", "The rest of the states lies in shells that aren't named, such as most elements' outer s, or in no orbital, as between the atoms. Most metals' empty p shells aren't projected on, so their neighbours' counts and shares take in part of that weight."], "values": {"filled_shells": {"Ni 3d": {"electrons_per_atom": 8.9, "centre_eV": -3.24, "lower_mark_eV": -5.2, "upper_mark_eV": -1.8}, "Ga 4s": {"electrons_per_atom": 1.1, "centre_eV": -7.71, "lower_mark_eV": -11.4, "upper_mark_eV": -3.5}, "Ga 4p": {"electrons_per_atom": 2.3, "centre_eV": -5.09, "lower_mark_eV": -11.0, "upper_mark_eV": -1.4}, "Si 3p": {"electrons_per_atom": 2.8, "centre_eV": -4.8, "lower_mark_eV": -9.8, "upper_mark_eV": -1.4}}, "states_at_the_fermi_level_per_eV_per_atom": 0.15, "mean_states_per_eV_per_atom_in_ranges_from_the_fermi_level": {"−1.5 to 0 eV": 0.27, "−0.3 to 0 eV": 0.15, "0 to 0.3 eV": 0.17, "0 to 1.5 eV": 0.29}, "shares_at_the_fermi_level_percent": {"Si 3p": 40, "Ni 3d": 29, "Ga 4p": 12, "Ga 4s": 3, "the rest": 16}, "states_at_the_fermi_level_per_eV_per_atom_of_its_element": {"Ni 3d": 0.13, "Ga 4s": 0.027, "Ga 4p": 0.1, "Si 3p": 0.12}}, "structure": {"cell": {"a": 5.472, "b": 10.427, "c": 5.468}, "sites": [["Ni", "4b", 0, 0.1343, 0.25], ["Ni", "4b", 0, 0.3647, 0.25], ["Ga", "4a", 0.2552, 0, 0], ["Si", "4a", 0.7568, 0, 0], ["Si", "8c", 0.155, 0.2485, 0.594]], "relaxed_in": "r²SCAN", "starting_structure": "a calculated one, made by putting other elements into a structure from the Materials Project or the Crystallography Open Database and relaxing it with the learned potential PET-OMat"}, "ground_state": {"method": "r²SCAN", "program": "our DFT code", "energy_above_hull_meV_per_atom": 59, "magnetic_order": "none"}, "notes_on_the_results": {"notes": ["Within 1.5 eV of the Fermi level the density of states, per eV and atom and averaged over about 0.1 eV, is highest (0.53) at the lower end of that range. Within 1.5 eV of the Fermi level it is lowest (0.15) at the Fermi level.", "The remaining notes are on the crystal's structure and ground state.", "The crystal lies 59 meV per atom above another structure of this formula, one from our own calculations in space group P-4m2."]}, "run_times": {"this_property": ["Our DFT code, r²SCAN single point with density of states (12 atoms, 448 k-points, 2,352-point k-mesh for the density of states): 49 s on 16 vCPUs (AMD EPYC)."]}}